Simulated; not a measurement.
{"formula": "NbBi", "space_group": "Pmma", "property": "optical response and colour of a metal", "method": {"name": "r²SCAN+rVV10", "program": "dft", "known_error": "In our tests on 21 metals, its reflectance near 633 nm missed the measured one by 4 percentage points in the median, but by 19 to 28 in copper, TiN and AuAl₂, and in an earlier test by 38 in VN."}, "notes": ["The spectrum is that of independent particles, without local fields or spin–orbit coupling. The free electrons' damping isn't calculated, but taken as 0.1 eV. The transitions between bands are smeared by 0.1 eV, and their lifetimes, which would smooth peaks and dips, are left out.", "A reflectance is a flat surface's at normal incidence, and the colour is that of its mirror reflection in daylight. They and ε are means over polarisations. The film is free-standing and has that mean ε, and the sunlight is AM1.5G. The sphere is far smaller than the wavelength, and a value for a range is a mean over photon energy.", "Local fields would change ε most for light polarised perpendicular to its layers.", "The lowest plasmon is taken as the first energy at which ε₁ rises through zero with an ε₂ under 2, or under 5 if that zero is sharp. The strongest peak of energy loss can lie far higher. Over 8 eV ε₁ often grazes zero, so the plasmon can be many eV wide, and another zero could have counted. Its energy hasn't been tested against measurement."], "caution": "The crystal's structure or ground state is in some doubt; see the notes after the results.", "structure": {"cell": {"a": 5.62, "b": 4.604, "c": 7.794}, "sites": [["Nb", "2a", 0, 0, 0], ["Nb", "2f", 0.25, 0.5, 0.1189], ["Bi", "2e", 0.25, 0, 0.3556], ["Bi", "2f", 0.25, 0.5, 0.7489]], "relaxed_in": "r²SCAN+rVV10", "starting_structure": "a calculated one from the Open Quantum Materials Database"}, "values": {"unscreened_plasma_energy_of_free_electrons_eV": 3.77, "least_unscreened_plasma_energy_over_polarisations_eV": 2.83, "polarisation_of_plasmon_and_onset": "along a", "lowest_plasmon_eV": 18.01, "interband_onset_eV": null, "reflectance_percent": {"450 nm": 51, "550 nm": 55, "633 nm": 56, "650 nm": 55}, "permittivity_at_633_nm": {"ε1": 3.6, "ε2": 27}, "interband_ε2": {"0.5 eV": 26, "0.75 eV": 30, "1 eV": 29, "1.25 eV": 34, "1.5 eV": 32, "2 eV": 26, "3 eV": 19, "5 eV": 11}, "colour_CIELAB": {"L*": 79, "a*": -2, "b*": 3, "C*": 4}, "sunlight_absorbed_by_an_opaque_piece_percent": 44, "daylight_through_a_10_nm_film_percent": 18, "width_of_hyperbolic_range_eV": 0.0, "absorption_of_a_small_sphere_in_water_um2_per_um3": {"400 to 700 nm": 11, "700 to 1350 nm": 4.0}, "mean_interband_ε2_from_800_to_2500_nm": 30}, "ground_state": {"method": "r²SCAN+rVV10", "program": "dft", "energy_above_hull_meV_per_atom": 90, "magnetic_order": "none"}, "notes_on_the_results": {"notes": ["The free electrons' plasma energy is 3.77 eV (4.4 along a, 4.0 along b and 2.8 along c). The plasmon is given for light polarised along a, where the crystal conducts best. That polarisation's ε₁ first rises through zero at 0.71 eV, but with an ε₂ of 36 that is too damped to count as a plasmon. The lowest zero that is sharp, or has little loss, is the plasmon at 18.01 eV.", "Up to 8 eV, the mean ε₂ of the transitions between bands has a local peak of 35 at 1.4 eV. For light polarised along a, the ε₂ of the transitions between bands is already over 1 at 0.3 eV, the lowest energy that is looked at, so no onset is given. A clear window, in which it stays under 1 just above the plasmon, is looked for only where the plasmon lies under 5 eV.", "At 633 nm, by axis, ε is −0.68 + 29i along a, 3.6 + 33i along b and 7.7 + 18i along c. Depending on the polarisation, it reflects 60% along a, 60% along b and 47% along c, a contrast of 13 points.", "The absorption of a small sphere of it in water has no strong, clear peak between 0.5 and 5 eV, but rises to 49 μm² per μm³ by 5 eV. The sphere's plasmon needs ε₁ near −3.5 and a small ε₂.", "From 1.93 eV to 4.09 eV, ε₁ is negative for one polarisation and positive for another, and that is the widest of several such stretches. But to count as hyperbolic it has to be larger in size than ε₂ in both, and no such range is 0.05 eV wide. Within that stretch it comes nearest at 3.68 eV, where ε is −1.5 + 15i along a, −6.9 + 15i along b and 2.9 + 14i along c.", "The remaining notes are on the crystal's structure and ground state.", "Another structure of this formula, one from our own calculations in space group P4/nmm, lies 88 meV per atom below the crystal."]}, "run_times": {"this_property": ["r²SCAN+rVV10 single point with independent-particle optics (8 atoms, 320 k-points, 160-point k-mesh for the optics, 135 bands, k·p interpolation between the k-points): 89 s on 4 vCPUs (AMD EPYC)."]}}